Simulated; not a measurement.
{"formula": "LuTe3", "space_group": "Cmcm", "property": "Seebeck coefficient against doping and temperature", "of": {"carriers": "electrons"}, "method": {"name": "Boltzmann equation at a constant relaxation time, on HSE06's bands with spin–orbit coupling, as our own script fitted them to its levels and r²SCAN's", "program": "The DFT code and BoltzTraP2 26.3.1", "known_error": "In our tests on five undoped semimetals at 300 K, it had the wrong sign in two, and missed the measured coefficients by 8 to 79 μV/K, while it gave another, Fe₂VAl, a false gap of about 1 eV. In later tests with the DFT code on ScAs and WSi₂, whose bands overlap by over 1 eV, it had the right signs, and missed their small coefficients by up to 7 μV/K. Our only test on a doped crystal whose bands overlap by over 0.1 eV in r²SCAN was Cu₃SbSe₄, which is really a semiconductor, and there it missed measured coefficients by up to 370 μV/K."}, "notes": ["Each mass is that of one parabolic band with as many electrons and the same conductivity or Seebeck coefficient. Those are of the electrons alone, and count the undoped crystal's own among them.", "While one sign of carrier conducts, the coefficient depends on how the relaxation time changes with energy, and not on its length. The second set of values has scattering in proportion to the density of states, which in doped crystals missed measurements by more, nearly always falling short, and sometimes had the wrong sign. Among undoped semimetals it had the measured sign in CoSi, NbP, NbAs, TaAs and ScAs, but on r²SCAN's bands not in Fe₂VAl.", "Doping only moves the Fermi level in the static crystal's bands, which is crude at 10²¹ per cm³. Phonon drag and polarons are left out, and whether the crystal can be so doped or so heated isn't calculated."], "caution": "Some of these results are doubtful; see the notes after them.", "values": {"seebeck_coefficient_microvolt_per_K": null}, "structure": {"cell": {"a": 4.223, "b": 25.357, "c": 4.346}, "sites": [["Lu", "4c", 0, 0.1709, 0.25], ["Te", "4c", 0, 0.2937, 0.25], ["Te", "4c", 0, 0.5737, 0.25], ["Te", "4c", 0, 0.9262, 0.25]], "relaxed_in": "r²SCAN+rVV10", "starting_structure": "a calculated one from the Materials Project"}, "ground_state": {"method": "r²SCAN+rVV10", "program": "dft", "energy_above_hull_meV_per_atom": 30, "magnetic_order": "none"}, "notes_on_the_results": {"notes": ["The interpolation misses further points by about 14 meV, which is more than our check allows. So the figures are only a guide, and aren't counted as this crystal's values.", "The bands are r²SCAN's, corrected by a fit to HSE06's own levels at 51 k-points. Near the edges the fit misses a point that is left out of it by about 15 meV, on average.", "The bands have an overlap of 4.32 eV, against an overlap of 3.96 eV in r²SCAN with spin–orbit coupling. A narrow gap or an overlap can change much with the method, and these results with it. HSE06 was made self-consistent on a thin k-mesh, which can widen a narrow gap by about 0.05 eV.", "Within 0.3 eV of their bottom, the conduction bands have minima at a point near k = (0.5, 0, 0) (2 valleys), at the zone-boundary point k = (0, 0, 0.5) (one valley, 0.21 eV higher) and at a point near k = (0, 0.71, 0.5) (2 valleys, 0.28 eV higher). Here k is in the reciprocal axes of the conventional cell. Valleys with a barrier of under 15 meV between them count as one.", "BoltzTraP2 interpolated the bands from 820 k-points that symmetry leaves distinct, and misses further points in and around the overlap by about 14 meV.", "If the real crystal has a gap, even HSE06 may leave it too narrow or closed, since the structure was relaxed without one, which can move the bonds that set it.", "The undoped crystal's own electrons and holes change the coefficient by 10 μV/K or more up to 10²¹ per cm³ at 300 K, up to 10²¹ at 600 K and up to 10²¹ at 900 K, and the second set's often at heavier doping and lower temperature too. Those values hang on the overlap, and on giving electrons and holes the same relaxation time.", "The undoped values hang on the overlap, and the coefficient above all on the assumption that electrons and holes have the same relaxation time.", "The values without an axis are for grains of all orientations side by side. It can conduct under 5% as well along b as it does at best, so the coefficient there is of little use, and a few carriers of the other sign can set it.", "The highest power factor is sought among the dopings of 10¹⁷ to 10²¹ per cm³ that give the coefficient the carriers' own sign, and leave the Fermi level within 0.5 eV of the overlap. At 600 and 900 K it is still rising at one of those limits. At 300, 600 and 900 K its coefficient is under 100 μV/K in size, so the carriers' own conduction of heat would leave a poor thermoelectric."]}, "run_times": {"this_property": ["r²SCAN single point, 2 runs (8 atoms): 8 s (60 k-points) and 26 s (480 k-points) on 4 vCPUs (AMD EPYC).", "r²SCAN single point with band energies (8 atoms, 243 k-points, bands at 179 k-points): 15 s on 16 vCPUs (AMD EPYC).", "r²SCAN+SOC single point with band energies, 14 runs (8 atoms, 240 k-points): from 21 s (bands at 9 k-points) to 57 s (bands at 85 k-points) on 16 vCPUs (AMD EPYC), summing to 9.1 min.", "Gaussian-process model of a hybrid's correction to the bands, 4 runs: 1 to 2 s each on 4 vCPUs (AMD EPYC), summing to 7 s.", "HSE06+SOC single point with band energies, 3 runs (8 atoms, 20 k-points, light settings): from 1.7 min (bands at 12 k-points) to 2.7 min (bands at 18 k-points) on 16 vCPUs (AMD EPYC), summing to 6.3 min.", "BoltzTraP2, band interpolation and Boltzmann transport (8 atoms, 22 bands, 820 irreducible k-points): 60 s on 4 vCPUs (AMD EPYC).", "BoltzTraP2, band interpolation and search for valleys (8 atoms, 22 bands, 820 irreducible k-points): 41 s on 4 vCPUs (AMD EPYC).", "Together these used 4.3 vCPU-hours."]}}